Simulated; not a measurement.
{"formula": "Hf4RhAg", "space_group": "P4/mmm", "property": "plasma frequency and Fermi velocity", "method": {"name": "r²SCAN", "program": "The DFT code and BoltzTraP2 26.3.1", "known_error": "In our tests on 28 metals, its plasma frequencies missed the measured ones by 13% in the median and were mostly too high, most of all in the magnets Fe and FeSn, at 1.7 and 2.6 times the measured."}, "notes": ["BoltzTraP2 interpolated the bands from 168 irreducible k-points. The sums over the Fermi surface are at 300 K, without spin–orbit coupling. The plasma frequency is Drude's, unscreened. All electrons are taken to have one mean free path λ, which isn't calculated. Correlations that make electrons heavier are left out."], "structure": {"cell": {"a": 3.233, "c": 11.24}, "sites": [["Hf", "2g", 0, 0, 0.3272], ["Hf", "2h", 0.5, 0.5, 0.1471], ["Rh", "1a", 0, 0, 0], ["Ag", "1d", 0.5, 0.5, 0.5]], "relaxed_in": "r²SCAN", "starting_structure": "a calculated one, made by putting other elements into a structure from the Materials Project or the Crystallography Open Database and relaxing it with the learned potential PET-OMat"}, "values": {"plasma_frequency_eV": 3.79, "rms_fermi_velocity_1e5_m_per_s": 4.68, "resistivity_times_mean_free_path_1e-16_ohm_m2": 16.5, "lowest_plasma_frequency_eV": 2.36, "highest_plasma_frequency_eV": 4.34, "resistivity_times_mean_free_path_along_best_axis_1e-16_ohm_m2": 12.6, "resistivity_times_mean_free_path_along_worst_axis_1e-16_ohm_m2": 44.1}, "ground_state": {"method": "r²SCAN", "program": "dft", "energy_above_hull_meV_per_atom": 0, "magnetic_order": "none"}, "notes_on_the_results": {"notes": ["The plasma frequency is 4.34 eV in the ab plane and 2.36 along c, with a root mean square of 3.79. On their own k-mesh, these sums have 0.49 states per eV and atom at the Fermi level.", "The resistivity times λ is 12.6 × 10⁻¹⁶ Ω m² in the ab plane and 44.1 along c, with a harmonic mean of 16.5."]}, "run_times": {"this_property": ["r²SCAN single point with band energies, 2 runs (6 atoms, 392 k-points): 13 s (bands at 72 k-points) and 20 s (bands at 168 k-points) on 4 vCPUs (AMD EPYC).", "r²SCAN single point with band energies (6 atoms, 392 k-points, bands at 320 k-points): 12 s on 16 vCPUs (AMD EPYC).", "BoltzTraP2, band interpolation and Boltzmann transport, 2 runs (6 atoms, 5 bands): 5 s (72 irreducible k-points) and 5 s (168 irreducible k-points) on 4 vCPUs (AMD EPYC).", "Together these used 6.1 vCPU-minutes."]}}